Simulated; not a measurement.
{"formula": "Y6RuCu5", "space_group": "Cmmm", "property": "orbital make-up of the electronic states", "method": {"name": "r²SCAN, with Löwdin's projections of the states", "program": "our DFT code", "known_error": "In our tests on 61 crystals, our DFT code and VASP agreed within 0.05 eV on a centre and 1 point on a share nine times in ten, but another choice of orbitals often changes a share by 10 to 60% of itself, and typically moves a centre by 0.1 eV, or by 0.3 for an early metal's d and 0.7 for a metal's p."}, "notes": ["Our DFT code projects the states on free atoms' orbitals, made orthogonal by Löwdin's method, and our own script averages over energy, so counts and shares are approximate.", "A shell's centre is the mean energy of the middle 80% of its filled states, over all its element's atoms, and its marks are the means around their 10% and 90% points. Its count includes its share of the bonds, so a formally empty shell has one too.", "Energies are from the Fermi level, and states are counted down to −12 eV, or −17 for Y 4d. A shell may have gaps between its marks, so its centre is a mean and needn't be a level. Weight in a distant band can pull a mark far out, and the centre too.", "Densities of states are of both spins, and are converged to about 5%, except beside narrow peaks and in dips. Those at the Fermi level are averaged over about 0.1 eV, so beside a steep edge they take in its tail.", "The rest of the states lies in shells that aren't named, such as most elements' outer s, or in no orbital, as between the atoms. Most metals' empty p shells aren't projected on, so their neighbours' counts and shares take in part of that weight.", "The d shell of Y is wide enough to take in part of the neighbours' states, so its weight in the filled states and at the Fermi level can be too high."], "structure": {"cell": {"a": 4.886, "b": 14.67, "c": 6.89}, "sites": [["Y", "4k", 0, 0, 0.2449], ["Y", "8n", 0, 0.3355, 0.247], ["Ru", "2b", 0.5, 0, 0], ["Cu", "2c", 0.5, 0, 0.5], ["Cu", "4i", 0, 0.1648, 0], ["Cu", "4j", 0, 0.1652, 0.5]], "relaxed_in": "r²SCAN", "starting_structure": "a calculated one from the Alexandria database"}, "values": {"filled_shells": {"Y 4d": {"electrons_per_atom": 2.2, "centre_eV": -1.99, "lower_mark_eV": -3.9, "upper_mark_eV": -0.3}, "Ru 4d": {"electrons_per_atom": 7.5, "centre_eV": -1.74, "lower_mark_eV": -2.8, "upper_mark_eV": -1.0}, "Cu 3d": {"electrons_per_atom": 9.7, "centre_eV": -3.15, "lower_mark_eV": -3.5, "upper_mark_eV": -2.6}}, "states_at_the_fermi_level_per_eV_per_atom": 0.68, "mean_states_per_eV_per_atom_in_ranges_from_the_fermi_level": {"−1.5 to 0 eV": 0.58, "−0.3 to 0 eV": 0.65, "0 to 0.3 eV": 0.65, "0 to 1.5 eV": 0.65}, "shares_at_the_fermi_level_percent": {"Y 4d": 60, "Cu 3d": 7, "Ru 4d": 6, "the rest": 27}, "states_at_the_fermi_level_per_eV_per_atom_of_its_element": {"Y 4d": 0.81, "Ru 4d": 0.47, "Cu 3d": 0.12}}, "ground_state": {"method": "r²SCAN", "program": "our DFT code", "energy_above_hull_meV_per_atom": 18, "magnetic_order": "none"}, "notes_on_the_results": {"notes": ["Within 1.5 eV of the Fermi level the density of states, per eV and atom and averaged over about 0.1 eV, is highest (1.15) at +0.85 eV. It stays above half of that from −0.97 to +1.13 eV. Within 1.5 eV of the Fermi level it is lowest (0.25) at +1.35 eV."]}, "run_times": {"this_property": ["Our DFT code, r²SCAN single point with density of states (12 atoms, 320 k-points, 1,960-point k-mesh for the density of states): 57 s on 16 vCPUs (AMD EPYC)."]}}